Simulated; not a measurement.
{"formula": "RbTl2AgBr4", "space_group": "Cmcm", "property": "electric field gradients and quadrupole couplings", "method": {"name": "r²SCAN+rVV10", "program": "dft", "known_error": "In our tests on 74 crystals, 83 quadrupole couplings of various elements lay typically 10% from the measured ones, and within 25% four times in five, though small ones can be far off."}, "notes": ["The gradients are for atoms at rest. Vzz is the tensor's principal value of largest size. A coupling is the size of eQVzz/h, for the isotope's tabulated quadrupole moment Q (Stone, IAEA, INDC(NDS)-0833, 2021). A site's number counts its element's sites in the structure's order.", "Spin–orbit coupling is left out, which can move the gradients at and beside Tl. In our tests it moved some heavy elements' by next to nothing, and Bi's in Bi₂Se₃ by over half.", "We haven't compared a gradient at Tl with measurement, so the known error doesn't cover it.", "The remaining notes are on the crystal's structure and ground state.", "r²SCAN+rVV10 puts Cu's and Ag's filled d levels too high, so such a compound's gap is typically 1 to 2 eV too narrow, and can close.", "With spin–orbit coupling a gap in r²SCAN+rVV10 is usually too narrow, so it needn't be nearer the real one than the gap without."], "values": {"sites": {"Rb": {"Vzz_1e21_V_per_m2": -1.11, "asymmetry": 0.09, "isotope": "87Rb", "quadrupole_coupling_size_MHz": 3.58, "highest_NQR_line_MHz": 1.79}, "Tl": {"Vzz_1e21_V_per_m2": 2.63, "asymmetry": 0.79}, "Ag": {"Vzz_1e21_V_per_m2": -1.68, "asymmetry": 0.37}, "Br1": {"Vzz_1e21_V_per_m2": -7.72, "asymmetry": 0.04, "Vzz_axis": "at 87° to its shortest bond (to Tl)", "isotope": "79Br", "quadrupole_coupling_size_MHz": 57.7, "highest_NQR_line_MHz": 28.8}, "Br2": {"Vzz_1e21_V_per_m2": 12.8, "asymmetry": 0.71, "Vzz_axis": "along a", "isotope": "79Br", "quadrupole_coupling_size_MHz": 95.5, "highest_NQR_line_MHz": 51.6}, "Br3": {"Vzz_1e21_V_per_m2": 13.5, "asymmetry": 0.24, "Vzz_axis": "towards a neighbouring Ag", "isotope": "79Br", "quadrupole_coupling_size_MHz": 101, "highest_NQR_line_MHz": 50.9}}}, "structure": {"cell": {"a": 4.497, "b": 15.327, "c": 16.17}, "sites": [["Rb", "4c", 0, 0.1077, 0.25], ["Tl", "8f", 0, 0.3645, 0.0544], ["Ag", "4c", 0, 0.8379, 0.25], ["Br", "4a", 0, 0, 0], ["Br", "4c", 0, 0.4378, 0.25], ["Br", "8f", 0, 0.2818, 0.6277]], "relaxed_in": "r²SCAN+rVV10", "starting_structure": "a calculated one from the Alexandria database"}, "ground_state": {"method": "r²SCAN+rVV10", "program": "dft", "energy_above_hull_meV_per_atom": 42, "magnetic_order": "none"}, "notes_on_the_results": {"notes": ["By Löwdin's projections, Br1's p orbital along the axis of Vzz holds 1.91 electrons, and the two across it 1.75 each on average; Br2's p orbital along the axis of Vzz holds 1.82 electrons, and the two across it 1.86 each on average; Br3's p orbital along the axis of Vzz holds 1.77 electrons, and the two across it 1.88 each on average. These counts move charge from anions to cations, so they compare only between sites with like neighbours, and to about 0.03 electron. In our tests an imbalance of under 0.2 electron followed the gradient poorly."]}, "run_times": {"this_property": ["r²SCAN+rVV10 single point with electric field gradients (16 atoms, 80 k-points): 18 s on 16 vCPUs (Intel Xeon).", "r²SCAN+rVV10 single point (16 atoms, 80 k-points): 31 s on 16 vCPUs (Intel Xeon).", "Together these used 13 vCPU-minutes."]}}